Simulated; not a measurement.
{"material": "RuGa on InGaP₂(001)", "family": "metallic compounds on III–V and II–VI semiconductors", "design": {"semiconductor": "InGaP2", "face": "(001)", "contact": "RuGa"}, "name": "RuGa on InGaP₂(001)", "semiconductor": "InGaP2", "semiconductor_face": "(001)", "contact": "RuGa", "contact_structure": "relaxed from COD 1523920", "contact_space_group": "Pm-3m", "spin": "none, so any magnetic order is left out", "terminating_element": null, "segregated_element": null, "method": "Periodic cells of alternating semiconductor and contact, each with two interfaces and its own orientation of the contact, which takes the strain. The learned potential PET-MAD chose each cell's endings and arrangement. Our DFT code then relaxed all but the semiconductor's middle in r²SCAN (PAW, 480 eV). A barrier joins r²SCAN's Fermi level to the bulk's HSE06 band edges through the electrostatic potential in that middle, with spin–orbit coupling in the valence edge. It and the interface energy are means of the cell's two interfaces. The interface energy is against the bulk semiconductor and the strained contact, whose strain energy is the learned potential's, at the chemical potentials given, which are in the middle of any range that is left free, and against the pure element for any added atoms. That with no reservoir has each cell at the potentials that favour it least, of those that the two crystals allow with the difference between the two mixed elements held as given. A relaxation has settled once its forces are under 0.12 eV/Å and the next step promises under 0.03 eV, or once they are under 0.35 eV/Å and two steps have gained under 0.03 eV.", "check_against_measurements": {"summary": "This method failed its comparison with measurements on such contacts. Against 47 published barriers of cleanly laid contacts on III–V crystals, nearly all pure metals and two on an antimony-covered face, it was 0.30 eV off (root mean square), and 0.19 eV too low on average. The difference between two contacts on one crystal was 0.22 eV off, which is worse than the 0.17 eV of predicting none, though the difference between two semiconductors under one metal did beat that. These compounds, the ordered alloys and interface energies are unchecked. So these values are this method's, and aren't known to be a real contact's.", "properties": {}}, "notes": ["every interface is clean and at 0 K; the search lets the outer 3 to 4 Å of each crystal mix, which for a reactive metal can take up most or all of the contact, as that may be only 11 Å thick", "the search is short and can miss the lowest arrangement, and the barriers have no image lowering or band bending", "the k-mesh is shifted to leave out the zone's centre, so states at a band's very edge aren't sampled; a negative barrier means that the Fermi level lies in the band, and its size is rough", "VASP supplied the band edges' small steps from the k-mesh to the true extrema, and the spin–orbit shift", "the two mixed elements' chemical potentials differ as the energies of formation of InP and GaP do, or as nearly as the contact allows", "InGaP₂ is an ordered crystal, which stands for the alloy with equal parts"], "caution": "Some of these results are doubtful; see the notes after them.", "electron_barrier_eV": 0.85, "hole_barrier_eV": 0.88, "hse06_band_gap_eV": 1.73, "interface_energy_J_per_m2": 0.42, "interface_energy_with_no_reservoir_J_per_m2": 0.57, "values_are": "means over the cells", "cells_without_a_result": 0, "barrier_standard_error_eV": 0.13, "barrier_standard_error_is": "from the difference between a cell's two interfaces", "chemical_potentials_against_the_elements_eV": {"In": -0.18, "Ga": -0.47, "P": -0.52, "Ru": -0.18}, "cells": [{"contact_face": "(100)", "contact_strains_percent": [-0.5, -0.5], "area_angstrom2": 80.1, "formula": "Ga56In22P46Ru45", "electron_barrier_eV": 0.83, "hole_barrier_eV": 0.9, "interface_energy_J_per_m2": 0.48, "rough_electron_barriers_at_the_semiconductors_upper_and_lower_faces_from_the_field_in_its_middle_eV": [0.99, 0.67], "k_mesh": [4, 4, 1], "largest_force_eV_per_angstrom": 0.104, "relaxation_settled": true, "thickest_mixed_layer_angstrom": 0.0, "contact_atoms": 81, "contact_atoms_over_3.6_angstrom_from_the_semiconductors": 47, "structure_from_the_learned_potential": {"lattice_angstrom": [[4.002, 8.004, 0.0], [-8.004, 4.002, 0.0], [-0.965, -4.236, 37.766]], "species": ["Ru", "Ru", "Ru", "Ru", "Ru", "Ru", "Ru", "Ru", "Ru", "Ga", "Ga", "Ga", "Ga", "Ga", "Ga", "Ga", "Ga", "Ga", "Ru", "Ru", "Ru", "Ru", "Ru", "Ru", "Ru", "Ru", "Ru", "P", "P", "P", "P", "P", "P", "In", "In", "In", "In", "In", "In", "P", "P", "P", "P", "P", "Ga", "Ga", "Ga", "Ga", "Ga", "P", "P", "P", "P", "P", "In", "In", "In", "In", "In", "P", "P", "P", "P", "P", "Ga", "Ga", "Ga", "Ga", "Ga", "P", "P", "P", "P", "P", "In", "In", "In", "In", "In", "P", "P", "P", "P", "P", "Ga", "Ga", "Ga", "Ga", "Ga", "P", "P", "P", "P", "P", "In", "In", "In", "In", "In", "P", "P", "P", "P", "P", "Ga", "Ga", "In", "Ga", "Ga", "Ga", "P", "P", "P", "P", "P", "Ru", "Ru", "Ru", "Ru", "Ru", "Ru", "Ru", "Ru", "Ru", "Ga", "Ga", "Ga", "Ga", "Ga", "Ga", "Ga", "Ga", "Ga", "Ru", "Ru", "Ru", "Ru", "Ru", "Ru", "Ru", "Ru", "Ru", "Ga", "Ga", "Ga", "Ga", "Ga", "Ga", "Ga", "Ga", "Ga", "Ru", "Ru", "Ru", "Ru", "Ru", "Ru", "Ru", "Ru", "Ru", "Ga", "Ga", "Ga", "Ga", "Ga", "Ga", "Ga", "Ga", "Ga"], "cartesian_positions_angstrom": [[-1.246, 8.437, -16.027], [1.398, 7.115, -16.022], [0.074, 4.45, -16.014], [-3.921, 9.795, -16.007], [-5.255, 7.088, -15.999], [-3.92, 3.147, -15.983], [-1.234, 1.794, -15.991], [-2.584, 5.786, -15.978], [-6.576, 4.481, -15.97], [2.086, 5.081, -14.644], [-3.27, 7.77, -14.621], [0.765, 9.155, -14.616], [-1.926, 3.793, -14.602], [-1.917, 10.483, -14.606], [3.423, 7.804, -14.587], [0.76, 2.466, -14.481], [-0.61, 6.415, -14.47], [-4.554, 5.136, -14.437], [-1.281, 8.578, -13.015], [1.481, 7.12, -13.015], [0.061, 4.362, -12.923], [-3.927, 9.823, -12.863], [-5.17, 7.221, -12.833], [-6.644, 4.425, -12.827], [-3.866, 3.108, -12.79], [-1.329, 1.746, -12.811], [-2.519, 5.799, -12.736], [1.935, 5.121, -11.882], [-3.147, 7.825, -11.833], [-1.889, 10.538, -11.813], [0.678, 8.936, -11.811], [-1.852, 3.85, -11.723], [3.376, 7.804, -11.714], [0.793, 2.483, -11.041], [-4.63, 5.135, -11.017], [-1.897, 6.328, -9.944], [2.161, 6.385, -9.725], [-2.184, 2.162, -9.714], [-2.073, 9.427, -9.589], [-4.039, 5.884, -8.517], [0.082, 2.068, -8.53], [0.049, 6.107, -8.36], [-0.088, 10.006, -8.146], [-4.0, 9.992, -8.132], [-3.984, 4.069, -7.007], [-4.101, 7.887, -7.045], [0.087, 0.088, -7.041], [0.013, 4.016, -7.13], [0.015, 8.003, -6.914], [-5.97, 4.034, -5.7], [1.946, 3.979, -5.729], [2.06, 8.017, -5.717], [-1.961, 4.008, -5.749], [-2.052, 7.972, -5.728], [-2.001, 10.005, -4.164], [-6.003, 6.003, -4.164], [2.001, 6.003, -4.164], [-2.001, 2.001, -4.164], [-2.001, 6.003, -4.164], [0.0, 10.005, -2.616], [-4.002, 6.003, -2.616], [-4.002, 10.005, -2.616], [0.0, 2.001, -2.616], [0.0, 6.003, -2.616], [-4.002, 4.002, -1.308], [-4.002, 8.004, -1.308], [0.0, 0.0, -1.308], [0.0, 4.002, -1.308], [0.0, 8.004, -1.308], [-6.003, 4.002, 0.0], [2.001, 4.002, 0.0], [2.001, 8.004, 0.0], [-2.001, 4.002, 0.0], [-2.001, 8.004, 0.0], [-2.001, 10.005, 1.549], [-6.003, 6.003, 1.549], [2.001, 6.003, 1.549], [-2.001, 2.001, 1.549], [-2.001, 6.003, 1.549], [0.0, 10.005, 3.098], [-4.002, 6.003, 3.098], [-4.002, 10.005, 3.098], [0.0, 2.001, 3.098], [0.0, 6.003, 3.098], [-4.002, 4.002, 4.406], [-4.002, 8.004, 4.406], [0.0, 0.0, 4.406], [0.0, 4.002, 4.406], [0.0, 8.004, 4.406], [-6.025, 4.004, 5.696], [2.0, 3.986, 5.698], [2.018, 8.048, 5.76], [-1.977, 3.912, 5.686], [-2.01, 8.042, 5.721], [-2.167, 5.952, 7.129], [1.98, 5.994, 7.23], [-6.044, 5.991, 7.272], [-1.955, 10.061, 7.311], [-1.812, 2.01, 7.425], [-0.144, 6.111, 8.61], [-4.04, 5.584, 8.753], [-3.924, 2.255, 8.83], [-4.044, 9.803, 8.809], [0.181, 2.175, 9.056], [-0.126, 8.145, 9.713], [-4.151, 7.65, 9.72], [-0.16, 4.606, 10.635], [-4.246, 3.607, 10.899], [-6.995, 4.942, 11.031], [-4.197, 10.377, 11.106], [-1.529, 8.946, 11.52], [-2.787, 6.173, 11.555], [-5.618, 7.579, 11.552], [1.14, 7.491, 11.588], [-1.574, 2.218, 11.625], [-2.156, 10.937, 12.475], [-3.516, 8.214, 12.501], [-2.237, 4.198, 12.555], [-4.852, 5.621, 12.581], [1.804, 5.55, 12.605], [3.068, 8.258, 12.643], [0.452, 2.882, 12.679], [0.467, 9.507, 12.708], [-0.901, 6.95, 12.705], [-4.192, 10.223, 14.206], [-4.224, 3.568, 14.219], [-0.208, 4.876, 14.228], [-6.869, 4.895, 14.24], [-1.559, 8.905, 14.316], [-2.913, 6.216, 14.318], [-5.543, 7.527, 14.333], [-1.54, 2.209, 14.371], [1.134, 7.57, 14.37], [-2.214, 10.902, 15.693], [-2.216, 4.22, 15.711], [-3.552, 8.236, 15.708], [1.795, 5.545, 15.721], [3.151, 8.205, 15.744], [-4.886, 5.536, 15.743], [-0.885, 6.869, 15.748], [0.455, 2.885, 15.757], [0.444, 9.575, 15.769], [-0.211, 4.888, 17.244], [-5.544, 7.555, 17.26], [-2.884, 6.224, 17.255], [-1.548, 2.214, 17.262], [-6.879, 4.884, 17.256], [-4.217, 3.555, 17.251], [1.121, 7.551, 17.257], [-4.211, 10.216, 17.244], [-1.553, 8.886, 17.253], [0.452, 2.889, 18.749], [-4.881, 5.553, 18.749], [-2.211, 4.22, 18.74], [3.123, 8.218, 18.748], [-2.215, 10.885, 18.742], [0.452, 9.556, 18.758], [1.789, 5.552, 18.754], [-3.548, 8.224, 18.748], [-0.882, 6.885, 18.756], [-0.212, 4.895, 20.246], [-5.547, 7.557, 20.248], [-2.881, 6.225, 20.247], [-1.553, 2.212, 20.248], [-6.882, 4.879, 20.236], [-4.219, 3.552, 20.237], [1.116, 7.553, 20.238], [-4.214, 10.222, 20.246], [-1.547, 8.885, 20.248]]}, "structure_relaxed_in_r2scan": {"lattice_angstrom": [[4.002, 8.004, 0.0], [-8.004, 4.002, 0.0], [-0.966, -4.236, 37.796]], "species": ["Ru", "Ru", "Ru", "Ru", "Ru", "Ru", "Ru", "Ru", "Ru", "Ga", "Ga", "Ga", "Ga", "Ga", "Ga", "Ga", "Ga", "Ga", "Ru", "Ru", "Ru", "Ru", "Ru", "Ru", "Ru", "Ru", "Ru", "P", "P", "P", "P", "P", "P", "In", "In", "In", "In", "In", "In", "P", "P", "P", "P", "P", "Ga", "Ga", "Ga", "Ga", "Ga", "P", "P", "P", "P", "P", "In", "In", "In", "In", "In", "P", "P", "P", "P", "P", "Ga", "Ga", "Ga", "Ga", "Ga", "P", "P", "P", "P", "P", "In", "In", "In", "In", "In", "P", "P", "P", "P", "P", "Ga", "Ga", "Ga", "Ga", "Ga", "P", "P", "P", "P", "P", "In", "In", "In", "In", "In", "P", "P", "P", "P", "P", "Ga", "Ga", "In", "Ga", "Ga", "Ga", "P", "P", "P", "P", "P", "Ru", "Ru", "Ru", "Ru", "Ru", "Ru", "Ru", "Ru", "Ru", "Ga", "Ga", "Ga", "Ga", "Ga", "Ga", "Ga", "Ga", "Ga", "Ru", "Ru", "Ru", "Ru", "Ru", "Ru", "Ru", "Ru", "Ru", "Ga", "Ga", "Ga", "Ga", "Ga", "Ga", "Ga", "Ga", "Ga", "Ru", "Ru", "Ru", "Ru", "Ru", "Ru", "Ru", "Ru", "Ru", "Ga", "Ga", "Ga", "Ga", "Ga", "Ga", "Ga", "Ga", "Ga"], "cartesian_positions_angstrom": [[-1.248, 8.434, -16.063], [1.403, 7.108, -16.039], [0.072, 4.443, -16.035], [-3.921, 9.786, -16.024], [-5.25, 7.084, -16.023], [-3.921, 3.141, -16.006], [-1.227, 1.798, -16.023], [-2.588, 5.772, -15.979], [-6.573, 4.476, -15.966], [2.081, 5.074, -14.624], [-3.264, 7.763, -14.591], [0.776, 9.152, -14.623], [-1.928, 3.784, -14.57], [-1.917, 10.472, -14.607], [3.411, 7.795, -14.582], [0.767, 2.463, -14.474], [-0.614, 6.403, -14.474], [-4.556, 5.131, -14.424], [-1.268, 8.566, -13.066], [1.449, 7.116, -13.025], [0.061, 4.352, -12.926], [-3.935, 9.815, -12.866], [-5.171, 7.219, -12.849], [-6.632, 4.402, -12.826], [-3.866, 3.1, -12.795], [-1.309, 1.735, -12.855], [-2.52, 5.782, -12.696], [1.934, 5.127, -11.873], [-3.135, 7.842, -11.837], [-1.879, 10.49, -11.834], [0.682, 8.95, -11.8], [-1.857, 3.786, -11.686], [3.368, 7.8, -11.738], [0.801, 2.473, -11.068], [-4.634, 5.132, -11.034], [-1.876, 6.285, -9.98], [2.168, 6.433, -9.736], [-2.195, 2.104, -9.678], [-2.076, 9.418, -9.575], [-4.031, 5.895, -8.527], [0.093, 2.063, -8.542], [0.056, 6.111, -8.364], [-0.108, 10.022, -8.106], [-4.007, 9.988, -8.127], [-3.992, 4.084, -6.998], [-4.099, 7.876, -7.048], [0.081, 0.084, -7.043], [0.001, 4.011, -7.135], [0.005, 8.002, -6.906], [-5.98, 4.039, -5.694], [1.941, 3.982, -5.73], [2.06, 8.018, -5.714], [-1.967, 4.011, -5.744], [-2.062, 7.976, -5.718], [-2.001, 10.005, -4.164], [-6.003, 6.003, -4.164], [2.001, 6.003, -4.164], [-2.001, 2.001, -4.164], [-2.001, 6.003, -4.164], [0.0, 10.005, -2.616], [-4.002, 6.003, -2.616], [-4.002, 10.005, -2.616], [0.0, 2.001, -2.616], [0.0, 6.003, -2.616], [-4.002, 4.002, -1.308], [-4.002, 8.004, -1.308], [0.0, 0.0, -1.308], [0.0, 4.002, -1.308], [0.0, 8.004, -1.308], [-6.003, 4.002, 0.0], [2.001, 4.002, 0.0], [2.001, 8.004, 0.0], [-2.001, 4.002, 0.0], [-2.001, 8.004, 0.0], [-2.001, 10.005, 1.549], [-6.003, 6.003, 1.549], [2.001, 6.003, 1.549], [-2.001, 2.001, 1.549], [-2.001, 6.003, 1.549], [0.0, 10.005, 3.098], [-4.002, 6.003, 3.098], [-4.002, 10.005, 3.098], [0.0, 2.001, 3.098], [0.0, 6.003, 3.098], [-4.002, 4.002, 4.406], [-4.002, 8.004, 4.406], [0.0, 0.0, 4.406], [0.0, 4.002, 4.406], [0.0, 8.004, 4.406], [-6.022, 4.013, 5.699], [2.001, 3.991, 5.698], [2.015, 8.049, 5.746], [-1.977, 3.921, 5.685], [-2.013, 8.048, 5.721], [-2.155, 5.955, 7.124], [1.968, 6.002, 7.223], [-6.019, 6.003, 7.278], [-1.952, 10.066, 7.309], [-1.804, 2.007, 7.401], [-0.142, 6.14, 8.621], [-4.006, 5.605, 8.785], [-3.911, 2.289, 8.821], [-4.051, 9.84, 8.812], [0.177, 2.164, 9.044], [-0.105, 8.181, 9.699], [-4.152, 7.693, 9.706], [-0.152, 4.478, 10.543], [-4.229, 3.676, 10.873], [-6.994, 4.95, 11.054], [-4.199, 10.39, 11.108], [-1.518, 8.942, 11.526], [-2.793, 6.149, 11.617], [-5.624, 7.562, 11.547], [1.124, 7.478, 11.607], [-1.587, 2.2, 11.622], [-2.131, 10.949, 12.446], [-3.524, 8.236, 12.472], [-2.257, 4.18, 12.594], [-4.863, 5.647, 12.612], [1.784, 5.53, 12.586], [3.066, 8.227, 12.655], [0.455, 2.868, 12.708], [0.462, 9.499, 12.716], [-0.912, 6.926, 12.706], [-4.204, 10.206, 14.191], [-4.226, 3.567, 14.211], [-0.214, 4.87, 14.223], [-6.873, 4.888, 14.224], [-1.565, 8.891, 14.293], [-2.919, 6.214, 14.317], [-5.545, 7.527, 14.32], [-1.537, 2.208, 14.348], [1.127, 7.56, 14.352], [-2.219, 10.896, 15.685], [-2.219, 4.217, 15.73], [-3.555, 8.23, 15.708], [1.792, 5.54, 15.725], [3.142, 8.198, 15.751], [-4.892, 5.533, 15.768], [-0.888, 6.87, 15.757], [0.45, 2.882, 15.784], [0.442, 9.569, 15.776], [-0.212, 4.885, 17.261], [-5.546, 7.547, 17.274], [-2.89, 6.218, 17.27], [-1.546, 2.21, 17.276], [-6.883, 4.881, 17.271], [-4.222, 3.552, 17.265], [1.12, 7.547, 17.265], [-4.211, 10.214, 17.253], [-1.556, 8.886, 17.26], [0.454, 2.886, 18.767], [-4.882, 5.548, 18.776], [-2.215, 4.215, 18.746], [3.12, 8.214, 18.751], [-2.214, 10.881, 18.743], [0.45, 9.551, 18.765], [1.793, 5.549, 18.757], [-3.549, 8.22, 18.758], [-0.883, 6.886, 18.763], [-0.209, 4.894, 20.249], [-5.544, 7.557, 20.262], [-2.88, 6.225, 20.254], [-1.554, 2.203, 20.254], [-6.89, 4.87, 20.246], [-4.22, 3.539, 20.248], [1.116, 7.551, 20.242], [-4.208, 10.22, 20.247], [-1.551, 8.884, 20.252]]}}, {"contact_face": "(110)", "contact_strains_percent": [0.1, -5.6], "area_angstrom2": 96.1, "formula": "Ga79In25P52Ru57", "electron_barrier_eV": 0.88, "hole_barrier_eV": 0.86, "interface_energy_J_per_m2": 0.36, "rough_electron_barriers_at_the_semiconductors_upper_and_lower_faces_from_the_field_in_its_middle_eV": [0.67, 1.09], "k_mesh": [4, 2, 1], "largest_force_eV_per_angstrom": 0.03, "relaxation_settled": true, "thickest_mixed_layer_angstrom": 2.1, "contact_atoms": 111, "contact_atoms_over_3.6_angstrom_from_the_semiconductors": 72, "structure_from_the_learned_potential": {"lattice_angstrom": [[8.004, 0.0, 0.0], [0.0, 12.006, 0.0], [4.009, 1.903, 39.162]], "species": ["Ga", "Ga", "Ga", "Ga", "Ga", "Ga", "Ru", "Ru", "Ru", "Ru", "Ga", "Ga", "Ru", "Ru", "Ru", "Ru", "P", "P", "Ga", "Ga", "Ru", "Ga", "Ru", "Ga", "Ru", "Ru", "Ga", "Ga", "Ru", "Ru", "Ru", "Ru", "P", "P", "Ru", "In", "In", "In", "In", "In", "In", "P", "P", "P", "P", "P", "P", "Ga", "Ga", "Ga", "Ga", "Ga", "Ga", "P", "P", "P", "P", "P", "P", "In", "In", "In", "In", "In", "In", "P", "P", "P", "P", "P", "P", "Ga", "Ga", "Ga", "Ga", "Ga", "Ga", "P", "P", "P", "P", "P", "P", "In", "In", "In", "In", "In", "In", "P", "P", "P", "P", "P", "P", "Ga", "Ga", "Ga", "Ga", "Ga", "Ga", "P", "P", "P", "P", "P", "P", "In", "In", "In", "In", "In", "In", "P", "P", "P", "P", "P", "P", "Ga", "Ga", "Ga", "Ga", "Ga", "Ga", "In", "Ga", "P", "P", "P", "P", "P", "P", "Ru", "Ru", "Ru", "Ru", "Ru", "Ru", "Ru", "Ru", "Ga", "Ga", "Ga", "Ga", "Ga", "Ga", "Ga", "Ga", "Ru", "Ru", "Ru", "Ru", "Ru", "Ru", "Ru", "Ru", "Ga", "Ga", "Ga", "Ga", "Ga", "Ga", "Ga", "Ga", "Ru", "Ga", "Ru", "Ga", "Ru", "Ga", "Ru", "Ga", "Ru", "Ga", "Ru", "Ga", "Ru", "Ga", "Ru", "Ga", "Ru", "Ga", "Ru", "Ga", "Ru", "Ga", "Ru", "Ga", "Ru", "Ga", "Ru", "Ga", "Ru", "Ga", "Ru", "Ga", "Ru", "Ga", "Ru", "Ga", "Ru", "Ga", "Ru", "Ga", "Ru", "Ga", "Ru", "Ga", "Ru", "Ga", "Ru", "Ga"], "cartesian_positions_angstrom": [[6.035, 7.122, -14.729], [1.967, 7.12, -14.726], [2.031, 1.066, -14.7], [5.972, 1.066, -14.7], [6.008, 4.097, -14.705], [1.995, 4.097, -14.703], [-0.001, 5.61, -14.684], [4.002, 2.577, -14.619], [4.0, 5.654, -14.6], [-0.001, 2.532, -14.591], [5.995, 10.094, -14.517], [2.007, 10.095, -14.516], [-0.0, 8.627, -14.534], [-0.002, 11.61, -14.519], [4.002, 11.58, -14.512], [4.0, 8.566, -14.51], [0.0, 1.114, -12.72], [4.002, 6.999, -12.672], [4.003, 3.945, -12.626], [0.0, 4.205, -12.608], [5.979, 5.61, -12.47], [0.0, 7.14, -12.48], [2.026, 5.608, -12.462], [4.001, 1.07, -12.41], [1.872, 2.579, -12.367], [6.135, 2.58, -12.368], [-0.001, 9.899, -12.357], [4.002, 10.309, -12.338], [2.227, 8.511, -12.212], [5.777, 8.512, -12.212], [6.214, 11.69, -12.19], [1.789, 11.689, -12.192], [2.171, 4.127, -10.723], [5.836, 4.132, -10.727], [4.005, 5.503, -10.572], [6.225, 7.016, -9.951], [1.779, 7.014, -9.946], [6.008, 10.123, -9.928], [1.992, 10.121, -9.928], [6.0, 1.306, -9.902], [1.994, 1.302, -9.904], [8.002, 6.173, -8.343], [8.001, 1.893, -8.391], [3.997, 1.888, -8.371], [3.995, 6.031, -8.349], [4.002, 10.05, -8.317], [-0.001, 10.042, -8.286], [0.0, 0.011, -6.972], [-0.0, 3.973, -7.164], [0.004, 8.078, -6.953], [4.003, 12.001, -6.967], [4.0, 3.956, -7.087], [4.008, 8.061, -7.036], [6.005, -0.002, -5.675], [6.018, 4.0, -5.773], [5.99, 8.008, -5.691], [2.001, 12.004, -5.676], [1.986, 4.0, -5.771], [2.025, 8.008, -5.692], [6.003, 10.005, -4.164], [6.003, 2.001, -4.164], [6.003, 6.003, -4.164], [2.001, 10.005, -4.164], [2.001, 2.001, -4.164], [2.001, 6.003, -4.164], [8.004, 10.005, -2.616], [0.0, 2.001, -2.616], [0.0, 6.003, -2.616], [4.002, 10.005, -2.616], [4.002, 2.001, -2.616], [4.002, 6.003, -2.616], [0.0, 0.0, -1.308], [0.0, 4.002, -1.308], [0.0, 8.004, -1.308], [4.002, 12.006, -1.308], [4.002, 4.002, -1.308], [4.002, 8.004, -1.308], [6.003, 0.0, 0.0], [6.003, 4.002, 0.0], [6.003, 8.004, 0.0], [2.001, 12.006, 0.0], [2.001, 4.002, 0.0], [2.001, 8.004, 0.0], [6.003, 10.005, 1.549], [6.003, 2.001, 1.549], [6.003, 6.003, 1.549], [2.001, 10.005, 1.549], [2.001, 2.001, 1.549], [2.001, 6.003, 1.549], [8.004, 10.005, 3.098], [0.0, 2.001, 3.098], [0.0, 6.003, 3.098], [4.002, 10.005, 3.098], [4.002, 2.001, 3.098], [4.002, 6.003, 3.098], [0.0, 0.0, 4.406], [0.0, 4.002, 4.406], [0.0, 8.004, 4.406], [4.002, 12.006, 4.406], [4.002, 4.002, 4.406], [4.002, 8.004, 4.406], [6.004, -0.007, 5.644], [6.003, 4.073, 5.763], [6.003, 7.923, 5.761], [2.002, 11.999, 5.644], [2.001, 4.088, 5.762], [2.001, 7.909, 5.759], [2.0, 9.995, 7.145], [2.002, 1.999, 7.144], [6.002, 10.006, 7.159], [6.004, 1.988, 7.158], [5.996, 5.999, 7.516], [2.001, 6.0, 7.568], [0.005, 1.887, 8.647], [3.999, 1.887, 8.648], [8.007, 10.097, 8.649], [3.996, 10.097, 8.649], [7.906, 5.991, 9.467], [4.086, 5.991, 9.47], [8.007, 11.995, 10.072], [4.0, 11.995, 10.072], [7.991, 3.523, 10.278], [4.012, 3.522, 10.28], [4.013, 8.463, 10.28], [7.993, 8.463, 10.281], [1.998, 5.992, 11.365], [6.004, 5.993, 11.49], [6.004, 11.994, 11.432], [2.002, 11.994, 11.441], [6.002, 3.205, 11.587], [6.003, 8.778, 11.586], [2.002, 8.791, 11.601], [2.0, 3.191, 11.602], [6.007, 1.497, 13.206], [6.006, 10.488, 13.207], [2.003, 1.488, 13.219], [2.006, 10.496, 13.219], [6.006, 4.473, 13.495], [6.009, 7.511, 13.496], [2.006, 4.435, 13.558], [2.006, 7.549, 13.559], [8.006, 11.995, 13.658], [4.008, 11.996, 13.658], [3.999, 5.992, 13.732], [0.011, 5.99, 13.733], [4.014, 2.977, 13.739], [8.0, 2.979, 13.739], [8.0, 9.008, 13.739], [4.015, 9.007, 13.739], [8.007, 1.48, 15.742], [4.009, 10.508, 15.741], [4.009, 1.48, 15.743], [8.007, 10.507, 15.742], [8.003, 7.491, 15.835], [4.013, 7.491, 15.835], [4.013, 4.493, 15.838], [8.003, 4.493, 15.838], [2.005, 11.997, 15.805], [6.008, 11.997, 15.811], [6.007, 2.996, 15.842], [6.008, 8.99, 15.839], [2.006, 2.996, 15.842], [2.006, 8.99, 15.839], [6.008, 5.992, 15.877], [2.006, 5.992, 15.875], [6.007, 7.499, 18.018], [0.004, 5.993, 18.006], [2.006, 7.498, 18.011], [4.007, 5.992, 18.008], [6.007, 10.5, 17.966], [0.004, 9.008, 17.994], [2.005, 10.499, 17.961], [4.006, 9.008, 17.991], [6.007, 1.49, 17.969], [0.004, 11.998, 17.989], [2.005, 1.491, 17.964], [4.006, 11.998, 17.988], [6.007, 4.489, 18.023], [0.004, 2.98, 17.997], [2.005, 4.49, 18.016], [4.006, 2.982, 18.0], [4.006, 7.503, 20.162], [6.008, 5.991, 20.174], [0.005, 7.502, 20.156], [2.006, 5.991, 20.172], [4.006, 10.503, 20.166], [6.009, 9.017, 20.174], [0.005, 10.507, 20.172], [2.004, 9.016, 20.172], [4.006, 1.488, 20.175], [6.008, 12.0, 20.168], [0.005, 1.487, 20.175], [2.006, 12.0, 20.166], [4.006, 4.486, 20.173], [6.007, 2.975, 20.185], [0.005, 4.485, 20.168], [2.006, 2.975, 20.182], [1.986, 7.5, 22.319], [4.007, 6.011, 22.312], [6.028, 7.5, 22.319], [0.005, 5.974, 22.317], [2.006, 10.52, 22.383], [4.007, 9.007, 22.318], [6.008, 10.52, 22.385], [0.005, 9.025, 22.348], [2.006, 1.472, 22.393], [4.007, 11.993, 22.356], [6.008, 1.472, 22.393], [0.005, 12.002, 22.379], [2.016, 4.489, 22.345], [4.007, 2.97, 22.355], [5.998, 4.489, 22.346], [0.005, 2.979, 22.334]]}, "structure_relaxed_in_r2scan": {"lattice_angstrom": [[8.004, 0.0, 0.0], [0.0, 12.006, 0.0], [4.007, 1.91, 39.163]], "species": ["Ga", "Ga", "Ga", "Ga", "Ga", "Ga", "Ru", "Ru", "Ru", "Ru", "Ga", "Ga", "Ru", "Ru", "Ru", "Ru", "P", "P", "Ga", "Ga", "Ru", "Ga", "Ru", "Ga", "Ru", "Ru", "Ga", "Ga", "Ru", "Ru", "Ru", "Ru", "P", "P", "Ru", "In", "In", "In", "In", "In", "In", "P", "P", "P", "P", "P", "P", "Ga", "Ga", "Ga", "Ga", "Ga", "Ga", "P", "P", "P", "P", "P", "P", "In", "In", "In", "In", "In", "In", "P", "P", "P", "P", "P", "P", "Ga", "Ga", "Ga", "Ga", "Ga", "Ga", "P", "P", "P", "P", "P", "P", "In", "In", "In", "In", "In", "In", "P", "P", "P", "P", "P", "P", "Ga", "Ga", "Ga", "Ga", "Ga", "Ga", "P", "P", "P", "P", "P", "P", "In", "In", "In", "In", "In", "In", "P", "P", "P", "P", "P", "P", "Ga", "Ga", "Ga", "Ga", "Ga", "Ga", "In", "Ga", "P", "P", "P", "P", "P", "P", "Ru", "Ru", "Ru", "Ru", "Ru", "Ru", "Ru", "Ru", "Ga", "Ga", "Ga", "Ga", "Ga", "Ga", "Ga", "Ga", "Ru", "Ru", "Ru", "Ru", "Ru", "Ru", "Ru", "Ru", "Ga", "Ga", "Ga", "Ga", "Ga", "Ga", "Ga", "Ga", "Ru", "Ga", "Ru", "Ga", "Ru", "Ga", "Ru", "Ga", "Ru", "Ga", "Ru", "Ga", "Ru", "Ga", "Ru", "Ga", "Ru", "Ga", "Ru", "Ga", "Ru", "Ga", "Ru", "Ga", "Ru", "Ga", "Ru", "Ga", "Ru", "Ga", "Ru", "Ga", "Ru", "Ga", "Ru", "Ga", "Ru", "Ga", "Ru", "Ga", "Ru", "Ga", "Ru", "Ga", "Ru", "Ga", "Ru", "Ga"], "cartesian_positions_angstrom": [[6.033, 7.111, -14.741], [1.969, 7.112, -14.733], [2.026, 1.063, -14.703], [5.977, 1.064, -14.711], [6.011, 4.087, -14.706], [1.992, 4.087, -14.701], [-0.001, 5.603, -14.731], [4.002, 2.58, -14.685], [4.002, 5.644, -14.601], [-0.002, 2.523, -14.586], [5.992, 10.091, -14.481], [2.011, 10.09, -14.475], [-0.002, 8.615, -14.541], [-0.002, 11.59, -14.538], [4.003, 11.596, -14.522], [4.003, 8.573, -14.516], [-0.002, 1.084, -12.739], [4.003, 6.999, -12.708], [4.002, 3.924, -12.639], [-0.001, 4.199, -12.617], [5.989, 5.595, -12.5], [-0.002, 7.144, -12.488], [2.015, 5.593, -12.502], [4.003, 1.055, -12.414], [1.882, 2.564, -12.394], [6.121, 2.565, -12.392], [-0.003, 9.87, -12.358], [4.003, 10.302, -12.352], [2.236, 8.48, -12.169], [5.766, 8.48, -12.163], [6.225, 11.68, -12.17], [1.778, 11.68, -12.176], [2.222, 4.124, -10.759], [5.78, 4.124, -10.758], [4.001, 5.61, -10.614], [6.25, 7.003, -9.929], [1.752, 7.004, -9.932], [6.006, 10.131, -9.925], [1.997, 10.131, -9.928], [5.991, 1.327, -9.917], [2.011, 1.327, -9.919], [8.004, 6.134, -8.324], [8.004, 1.902, -8.411], [4.001, 1.896, -8.378], [4.001, 6.04, -8.34], [4.001, 10.04, -8.321], [0.0, 10.03, -8.297], [-0.0, 0.008, -6.988], [-0.0, 3.949, -7.135], [-0.0, 8.069, -6.951], [4.001, 12.0, -6.977], [4.001, 3.964, -7.092], [4.002, 8.06, -7.03], [6.005, -0.001, -5.684], [6.014, 3.999, -5.768], [5.985, 8.009, -5.693], [1.998, 12.005, -5.684], [1.99, 3.999, -5.768], [2.019, 8.009, -5.693], [6.003, 10.005, -4.164], [6.003, 2.001, -4.164], [6.003, 6.003, -4.164], [2.001, 10.005, -4.164], [2.001, 2.001, -4.164], [2.001, 6.003, -4.164], [8.004, 10.005, -2.616], [0.0, 2.001, -2.616], [0.0, 6.003, -2.616], [4.002, 10.005, -2.616], [4.002, 2.001, -2.616], [4.002, 6.003, -2.616], [0.0, 0.0, -1.308], [0.0, 4.002, -1.308], [0.0, 8.004, -1.308], [4.002, 12.006, -1.308], [4.002, 4.002, -1.308], [4.002, 8.004, -1.308], [6.003, 0.0, 0.0], [6.003, 4.002, 0.0], [6.003, 8.004, 0.0], [2.001, 12.006, 0.0], [2.001, 4.002, 0.0], [2.001, 8.004, 0.0], [6.003, 10.005, 1.549], [6.003, 2.001, 1.549], [6.003, 6.003, 1.549], [2.001, 10.005, 1.549], [2.001, 2.001, 1.549], [2.001, 6.003, 1.549], [8.004, 10.005, 3.098], [0.0, 2.001, 3.098], [0.0, 6.003, 3.098], [4.002, 10.005, 3.098], [4.002, 2.001, 3.098], [4.002, 6.003, 3.098], [0.0, 0.0, 4.406], [0.0, 4.002, 4.406], [0.0, 8.004, 4.406], [4.002, 12.006, 4.406], [4.002, 4.002, 4.406], [4.002, 8.004, 4.406], [6.003, -0.003, 5.648], [6.003, 4.081, 5.757], [6.003, 7.92, 5.756], [2.001, 12.004, 5.647], [2.001, 4.093, 5.752], [2.001, 7.908, 5.752], [2.003, 9.992, 7.142], [2.003, 2.009, 7.142], [6.004, 10.001, 7.156], [6.004, 2.0, 7.157], [5.996, 6.0, 7.526], [1.995, 6.0, 7.561], [0.008, 1.893, 8.655], [3.999, 1.894, 8.655], [8.011, 10.101, 8.654], [3.998, 10.099, 8.656], [7.927, 5.996, 9.48], [4.051, 5.996, 9.472], [8.013, 12.0, 10.078], [3.999, 11.999, 10.078], [8.003, 3.537, 10.28], [4.01, 3.541, 10.278], [4.009, 8.452, 10.281], [8.003, 8.457, 10.279], [1.999, 5.996, 11.396], [6.018, 5.996, 11.488], [6.006, 11.998, 11.426], [2.004, 11.998, 11.451], [6.005, 3.214, 11.574], [6.008, 8.776, 11.574], [2.003, 8.798, 11.603], [2.005, 3.192, 11.603], [6.006, 1.51, 13.187], [6.006, 10.481, 13.187], [2.004, 1.502, 13.22], [2.005, 10.488, 13.22], [6.01, 4.474, 13.489], [6.001, 7.516, 13.489], [2.001, 4.424, 13.578], [2.01, 7.565, 13.576], [8.001, 11.997, 13.698], [4.011, 11.997, 13.698], [3.999, 5.99, 13.799], [0.01, 6.0, 13.798], [4.02, 2.972, 13.774], [7.993, 2.965, 13.778], [7.993, 9.015, 13.774], [4.02, 9.023, 13.781], [8.003, 1.475, 15.78], [4.011, 10.514, 15.778], [4.011, 1.477, 15.771], [8.003, 10.508, 15.772], [8.0, 7.502, 15.885], [4.014, 7.497, 15.882], [4.015, 4.484, 15.879], [8.0, 4.49, 15.875], [2.005, 11.995, 15.808], [6.007, 11.995, 15.829], [6.007, 2.993, 15.861], [6.005, 8.992, 15.864], [2.005, 2.991, 15.852], [2.006, 8.994, 15.854], [6.006, 5.993, 15.885], [2.006, 5.993, 15.87], [6.007, 7.489, 18.057], [0.003, 5.99, 18.037], [2.005, 7.486, 18.036], [4.007, 5.988, 18.038], [6.006, 10.496, 17.984], [0.005, 9.016, 18.031], [2.006, 10.496, 17.966], [4.005, 9.007, 18.022], [6.006, 1.488, 17.982], [0.004, 11.994, 18.022], [2.006, 1.488, 17.964], [4.006, 11.999, 18.02], [6.009, 4.488, 18.051], [0.004, 2.974, 18.024], [2.002, 4.492, 18.03], [4.005, 2.977, 18.036], [4.005, 7.506, 20.173], [6.009, 5.988, 20.185], [0.006, 7.512, 20.166], [2.003, 5.988, 20.17], [4.006, 10.5, 20.181], [6.01, 9.026, 20.192], [0.005, 10.509, 20.201], [2.002, 9.026, 20.177], [4.005, 1.488, 20.194], [6.006, 11.999, 20.18], [0.005, 1.484, 20.19], [2.007, 11.999, 20.167], [4.005, 4.486, 20.187], [6.004, 2.967, 20.197], [0.006, 4.477, 20.173], [2.008, 2.967, 20.182], [1.973, 7.496, 22.305], [4.006, 6.01, 22.312], [6.04, 7.496, 22.314], [0.005, 5.97, 22.31], [2.015, 10.528, 22.396], [4.006, 9.011, 22.31], [5.997, 10.528, 22.406], [0.005, 9.042, 22.359], [1.997, 1.468, 22.398], [4.006, 12.003, 22.372], [6.015, 1.468, 22.408], [0.004, 11.996, 22.401], [2.021, 4.489, 22.33], [4.006, 2.96, 22.356], [5.991, 4.489, 22.34], [0.004, 2.974, 22.329]]}}], "notes_on_the_results": {"notes": ["in 1 of its 2 cells the two crystals have mixed, so the interface isn't abrupt: the barrier there is that of the mixed layer found, and not of the contact's own crystal and face, and the interface energy includes the heat of that reaction, as far as this thin cell and short search let it go", "the search could add or remove atoms at the chemical potentials given, as if from a reservoir, and the interface energy includes what that gained; had the two crystals been their only source, with pure elements left over or the alloy's proportions shifted, the same cells would give 0.57 J/m², or less if those elements reacted in turn", "along (001) this ordered alloy is a stack of pure planes, and the search tried only three of each face's four endings, so which parent compound's layer meets the contact, and a surplus of up to a plane, may come from that limit or from only a slight preference"]}, "run_times": ["structure search with the learned potential PET-MAD, 6 runs (106 to 213 atoms): 423 to 1,011 s each on 16 vCPUs (AMD EPYC).", "r²SCAN relaxation in our DFT code (169 atoms): 206 s on 16 vCPUs (Intel Xeon).", "r²SCAN single point in our DFT code (169 atoms): 1,039 s on 60 vCPUs (AMD EPYC).", "r²SCAN relaxation in our DFT code (213 atoms): 233 s on 60 vCPUs (AMD EPYC).", "r²SCAN single point in our DFT code (213 atoms): 316 s on 60 vCPUs (AMD EPYC)."]}